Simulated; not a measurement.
{"material": "amorphous SiO₂/largely crystalline HfO₂ with an oxide layer of 75% Ge and 25% Nb", "family": "dipole layers between amorphous silica and largely crystalline hafnia", "design": {"dopant": "Nb", "codopant": "Ge", "share": 75}, "added_cations_1e14_per_cm2": {"Ge": 5.44, "Nb": 1.81}, "method": "Learned potentials made this structure. NEP89 quenched the two films, and PET-MAD relaxed them, and then, with every mass set to 25 u, melted the middle of the stack at 5000 K, held it at 3200 K for 4.5 ps, cooled it to 1400 K in 9 ps and then to 100 K, and relaxed it. r²SCAN at 500 eV (PAW, Γ point, dipole correction) then relaxed it for up to 12 steps, towards 0.12 eV/Å. Atoms tagged 0 stayed where the potentials put them, and those tagged 2 moved as one body. The undoped stacks' and crystalline oxides' values were calculated beforehand in the DFT code, with the same PAW files. A threshold shift is the vacuum step of a blank, which is the same stack with a layer of HfO₂, less this stack's.", "check_against_measurements": "This method missed its check: for six elements, differences between mean shifts were 0.32 V off, where 0.25 was allowed and predicting no change gives 0.44. That supports a large change's direction, and not its size. The other quantities are unchecked. No measured shift was compared for Ge. No measured shift was compared for Nb.", "limits": "There is no silicon channel, gate metal or fixed charge, and the layer was put at the interface by hand. The potentials have no explicit long-range electrostatics. PET-MAD's energies favour large dipoles more than r²SCAN's do, so it probably exaggerates differences between layers. The slab's free faces can set its gap. The melt's height is fixed by an assumed volume for each oxide, which the added thickness mostly repeats.", "note": "This is one small glass. Its step scatters from glass to glass by 0.6 to 1.2 V, depending on the layer, so only the mean of many is a prediction. A state's shares are as the DFT code divides it among the atoms, and another division would give other shares.", "zero_of_the_shifts": "The blank only adds HfO₂ to HfO₂, which should shift nothing, yet its vacuum step lies 0.26 ± 0.05 V from that of the stack with no layer, for an unknown cause. So the zero of these shifts is unsure by about that much, and those from the blank were mostly more negative than the measured ones. This layer's mean shift is negative from the blank and positive from the stack with no layer, so the calculation doesn't show which way it moves a threshold.", "threshold_shift_of_all_cells_V": {"mean": -0.084, "standard_error": 0.078, "cells": 128, "mean_from_the_stack_with_no_layer": 0.18}, "r2SCAN": {"vacuum_step_hafnia_less_silica_eV": -0.723, "slab_gap_eV": 3.552, "highest_filled_state_shares": {"O": 0.95, "Si": 0.0, "Hf": 0.04, "Ge": 0.0, "Nb": 0.01}, "lowest_empty_state_shares": {"O": 0.36, "Si": 0.0, "Hf": 0.07, "Ge": 0.03, "Nb": 0.55}, "threshold_shift_V": -0.885, "largest_force_left_eV_per_angstrom": 0.097, "dopants": {"Ge": {"effective_coordination_number": 4.11, "oxygen_bond_angstrom": 1.77, "share_of_its_oxygens_on_Si": 0.41, "share_of_its_oxygens_on_Hf": 0.55}, "Nb": {"effective_coordination_number": 5.9, "oxygen_bond_angstrom": 1.986, "share_of_its_oxygens_on_Si": 0.0, "share_of_its_oxygens_on_Hf": 1.0}}, "Si_O_Si_bridges": 43, "oxygens_on_one_Si": 10, "O_O_bonds": 0}, "structure_from_the_learned_potentials": {"cell_angstrom": [10.5, 10.5, 29.0], "elements": "O O O Si O Si O Si O O O Si Si O Si O Si O O Si O O O Si Si O O O Si Si O Si O Si O Si O Si O Si O O Si O Si O O O O Si O O O O O O O O O O Si O Si O Si O O O O O Si O Hf Hf O Hf O O O O O O Hf O Hf Hf O Hf O Hf O O O O O Hf Hf Hf O O Hf O Hf O O O O Hf Hf O O O Hf O O O Hf O O Hf O O O Hf O O O O O O Hf O Hf O O O Hf O O Hf O O Hf O Ge O O O O O O Ge Nb O Ge Ge O Ge Ge O O O O O O Nb O O O", "tags": "1110100110100011111010010000001110010101011001001011010100111100100011102221121221221211112211121112121211212121221211222122212121112122121212211111111111111111111111111", "positions_angstrom": [[2.978, 5.85, 9.924], [4.537, 0.709, 9.8], [5.865, 7.54, 16.674], [3.048, 6.274, 8.393], [6.695, 6.889, 9.941], [3.704, 4.766, 5.928], [3.866, 1.414, 7.438], [4.007, 9.782, 10.367], [0.93, 0.311, 12.59], [5.513, 8.206, 5.313], [8.857, 7.051, 11.566], [8.765, 9.824, 6.246], [5.03, 0.634, 8.255], [2.208, 0.648, 5.489], [3.398, 9.53, 13.516], [6.477, 0.15, 12.034], [5.663, 7.629, 8.925], [8.516, 4.638, 15.815], [8.171, 1.298, 9.848], [8.962, 6.721, 6.437], [0.923, 5.779, 11.286], [8.94, 5.704, 7.717], [10.147, 10.12, 5.401], [1.505, 7.128, 14.586], [7.987, 1.631, 8.232], [7.657, 6.452, 5.466], [0.04, 3.918, 8.874], [5.44, 9.821, 7.364], [5.764, 9.775, 5.757], [8.961, 4.293, 8.513], [3.513, 9.685, 11.895], [6.4, 9.426, 13.171], [1.444, 1.562, 8.854], [3.611, 1.467, 5.838], [2.461, 5.691, 5.325], [7.214, 6.868, 11.474], [8.666, 0.412, 7.436], [7.634, 1.13, 11.405], [1.766, 6.825, 7.572], [1.353, 10.421, 8.983], [6.324, 6.992, 7.51], [8.176, 4.314, 9.928], [2.331, 5.009, 11.106], [6.371, 1.542, 8.305], [6.106, 6.777, 5.905], [8.945, 0.464, 12.087], [8.414, 3.063, 7.583], [5.112, 5.533, 5.502], [2.652, 9.6, 9.487], [1.471, 6.856, 5.963], [5.344, 8.919, 9.942], [0.198, 10.179, 10.115], [4.819, 0.511, 5.161], [0.24, 6.535, 13.754], [8.879, 8.308, 6.842], [3.29, 5.082, 12.415], [3.632, 4.993, 7.548], [3.628, 3.132, 5.515], [2.7, 0.185, 14.42], [10.497, 2.182, 10.927], [10.396, 0.629, 11.408], [6.547, 7.999, 12.384], [1.202, 9.896, 5.908], [1.726, 8.403, 5.428], [7.893, 4.128, 11.527], [1.096, 9.805, 7.512], [4.09, 7.516, 8.591], [7.354, 10.024, 5.429], [7.309, 2.667, 11.873], [2.127, 3.519, 10.531], [0.897, 2.813, 9.742], [10.402, 6.494, 5.695], [4.183, 9.429, 23.405], [9.44, 9.424, 23.417], [5.33, 0.676, 23.839], [3.309, 9.496, 19.742], [3.128, 3.809, 16.792], [0.403, 2.424, 22.02], [8.431, 7.183, 15.679], [5.655, 5.928, 22.02], [5.326, 4.179, 23.834], [5.814, 4.18, 16.595], [4.179, 5.926, 23.404], [8.186, 2.424, 21.834], [5.822, 0.801, 18.285], [1.521, 0.676, 22.302], [7.047, 4.29, 20.217], [8.562, 9.843, 15.938], [4.43, 4.178, 20.095], [6.729, 5.929, 15.923], [0.406, 9.426, 22.022], [8.181, 5.928, 21.833], [1.816, 0.638, 20.238], [2.03, 1.925, 18.094], [4.903, 9.351, 18.329], [1.516, 7.675, 22.298], [8.587, 5.909, 19.664], [3.082, 2.461, 19.672], [9.877, 9.438, 17.919], [2.89, 0.681, 23.777], [0.678, 0.615, 18.538], [0.083, 7.67, 23.832], [0.602, 7.789, 18.459], [5.325, 7.676, 23.835], [1.908, 4.174, 20.152], [7.059, 0.608, 20.112], [8.144, 0.676, 23.795], [3.098, 5.815, 19.775], [4.18, 2.426, 23.407], [4.334, 0.746, 19.782], [2.928, 5.922, 21.815], [4.247, 7.644, 19.966], [1.517, 4.174, 22.3], [2.934, 9.437, 21.817], [5.196, 1.29, 16.333], [5.661, 9.429, 22.025], [8.608, 2.458, 19.705], [5.431, 5.864, 14.376], [2.886, 4.177, 23.773], [9.438, 2.422, 23.416], [0.401, 5.923, 22.016], [9.523, 4.208, 19.79], [8.14, 7.677, 23.79], [6.771, 4.177, 22.316], [0.082, 4.173, 23.834], [9.842, 2.157, 17.913], [2.933, 2.424, 21.816], [0.557, 2.113, 14.946], [2.886, 7.678, 23.767], [1.736, 7.548, 20.139], [8.428, 9.547, 19.586], [9.246, 4.411, 12.427], [9.435, 5.922, 23.416], [9.586, 7.764, 19.885], [8.14, 4.175, 23.79], [8.19, 9.434, 21.834], [9.556, 2.785, 16.071], [0.087, 0.673, 23.837], [8.406, 1.278, 15.702], [6.775, 0.677, 22.319], [9.652, 0.662, 19.947], [5.66, 2.426, 22.026], [6.77, 7.677, 22.317], [7.119, 2.579, 18.355], [0.959, 0.532, 14.336], [6.883, 5.333, 11.957], [4.673, 2.655, 18.281], [0.43, 4.643, 16.13], [7.016, 7.812, 19.924], [2.45, 8.191, 13.86], [10.442, 9.9, 15.181], [4.036, 4.957, 13.976], [5.825, 4.184, 18.738], [4.194, 3.3, 14.456], [9.687, 6.036, 16.18], [4.587, 2.907, 16.193], [2.047, 6.155, 17.974], [10.029, 5.965, 12.258], [2.056, 5.087, 16.592], [4.684, 5.857, 18.384], [4.947, 9.384, 13.92], [9.772, 6.278, 17.931], [2.607, 5.854, 14.974], [1.925, 9.416, 18.262], [0.75, 7.286, 16.03], [5.648, 7.584, 18.541], [7.481, 9.524, 14.342], [7.134, 5.792, 18.152], [7.418, 9.961, 17.772]]}, "structure_after_r2SCAN": {"cell_angstrom": [10.5, 10.5, 29.0], "elements": "O O O Si O Si O Si O O O Si Si O Si O Si O O Si O O O Si Si O O O Si Si O Si O Si O Si O Si O Si O O Si O Si O O O O Si O O O O O O O O O O Si O Si O Si O O O O O Si O Hf Hf O Hf O O O O O O Hf O Hf Hf O Hf O Hf O O O O O Hf Hf Hf O O Hf O Hf O O O O Hf Hf O O O Hf O O O Hf O O Hf O O O Hf O O O O O O Hf O Hf O O O Hf O O Hf O O Hf O Ge O O O O O O Ge Nb O Ge Ge O Ge Ge O O O O O O Nb O O O", "tags": "1110100110100011111010010000001110010101011001001011010100111100100011102221121221221211112211121112121211212121221211222122212121112122121212211111111111111111111111111", "positions_angstrom": [[2.977, 5.864, 9.917], [4.559, 0.711, 9.801], [6.042, 7.57, 16.472], [3.048, 6.274, 8.393], [6.646, 6.794, 9.929], [3.704, 4.766, 5.928], [3.866, 1.414, 7.438], [4.058, 9.767, 10.332], [1.053, 0.323, 12.482], [5.513, 8.206, 5.313], [8.857, 6.961, 11.5], [8.765, 9.824, 6.246], [5.03, 0.634, 8.255], [2.208, 0.648, 5.489], [3.505, 9.499, 13.472], [6.543, 0.079, 11.973], [5.662, 7.595, 8.922], [8.644, 4.65, 15.611], [8.197, 1.274, 9.833], [8.962, 6.721, 6.437], [0.894, 5.634, 11.196], [8.94, 5.704, 7.717], [10.147, 10.12, 5.401], [1.605, 7.103, 14.454], [7.987, 1.631, 8.232], [7.657, 6.452, 5.466], [0.04, 3.918, 8.874], [5.44, 9.821, 7.364], [5.764, 9.775, 5.757], [8.961, 4.293, 8.513], [3.61, 9.649, 11.857], [6.475, 9.366, 13.114], [1.443, 1.553, 8.804], [3.611, 1.467, 5.838], [2.461, 5.691, 5.325], [7.212, 6.786, 11.441], [8.666, 0.412, 7.436], [7.688, 1.084, 11.39], [1.766, 6.825, 7.572], [1.38, 10.418, 8.968], [6.324, 6.992, 7.51], [8.185, 4.289, 9.93], [2.348, 4.954, 11.05], [6.371, 1.542, 8.305], [6.106, 6.777, 5.905], [9.018, 0.456, 12.072], [8.414, 3.063, 7.583], [5.112, 5.533, 5.502], [2.689, 9.61, 9.465], [1.471, 6.856, 5.963], [5.403, 8.921, 9.891], [0.218, 10.164, 10.08], [4.819, 0.511, 5.161], [0.322, 6.511, 13.641], [8.879, 8.308, 6.842], [3.308, 5.042, 12.341], [3.632, 4.993, 7.548], [3.628, 3.132, 5.515], [2.812, 0.167, 14.352], [10.529, 2.183, 10.89], [10.451, 0.629, 11.368], [6.568, 7.936, 12.332], [1.202, 9.896, 5.908], [1.726, 8.403, 5.428], [7.908, 4.071, 11.526], [1.096, 9.805, 7.512], [4.09, 7.516, 8.591], [7.354, 10.024, 5.429], [7.344, 2.608, 11.873], [2.196, 3.476, 10.435], [0.92, 2.807, 9.697], [10.402, 6.494, 5.695], [4.403, 9.45, 23.183], [9.66, 9.446, 23.195], [5.55, 0.698, 23.617], [3.489, 9.496, 19.513], [3.346, 3.874, 16.69], [0.624, 2.446, 21.799], [8.584, 7.199, 15.521], [5.875, 5.949, 21.798], [5.546, 4.2, 23.612], [5.993, 4.164, 16.396], [4.399, 5.947, 23.182], [8.406, 2.446, 21.612], [6.01, 0.78, 18.092], [1.741, 0.698, 22.081], [7.249, 4.319, 19.993], [8.722, 9.741, 15.801], [4.638, 4.195, 19.869], [6.866, 5.936, 15.74], [0.627, 9.447, 21.8], [8.401, 5.949, 21.612], [2.018, 0.661, 20.005], [2.225, 1.925, 17.855], [5.053, 9.359, 18.109], [1.736, 7.696, 22.077], [8.777, 5.917, 19.463], [3.271, 2.472, 19.441], [10.047, 9.441, 17.713], [3.11, 0.702, 23.556], [0.871, 0.624, 18.309], [0.303, 7.692, 23.61], [0.782, 7.797, 18.25], [5.546, 7.698, 23.614], [2.122, 4.191, 19.928], [7.268, 0.627, 19.895], [8.364, 0.698, 23.574], [3.3, 5.839, 19.553], [4.4, 2.447, 23.185], [4.532, 0.754, 19.574], [3.149, 5.944, 21.594], [4.463, 7.659, 19.762], [1.737, 4.196, 22.078], [3.155, 9.458, 21.595], [5.372, 1.271, 16.139], [5.881, 9.45, 21.804], [8.814, 2.47, 19.489], [5.488, 5.878, 14.252], [3.106, 4.199, 23.551], [9.658, 2.443, 23.195], [0.621, 5.944, 21.795], [9.722, 4.222, 19.593], [8.361, 7.698, 23.568], [6.991, 4.198, 22.094], [0.303, 4.194, 23.613], [10.024, 2.179, 17.708], [3.153, 2.445, 21.594], [0.647, 2.094, 14.806], [3.107, 7.7, 23.546], [1.96, 7.589, 19.916], [8.642, 9.549, 19.4], [9.25, 4.358, 12.436], [9.655, 5.944, 23.194], [9.798, 7.778, 19.697], [8.36, 4.197, 23.568], [8.41, 9.455, 21.612], [9.618, 2.759, 15.884], [0.307, 0.695, 23.615], [8.554, 1.185, 15.585], [6.995, 0.699, 22.098], [9.86, 0.672, 19.732], [5.88, 2.448, 21.804], [6.99, 7.699, 22.095], [7.317, 2.593, 18.141], [1.082, 0.516, 14.226], [6.883, 5.262, 11.95], [4.874, 2.645, 18.072], [0.552, 4.605, 15.974], [7.222, 7.805, 19.725], [2.548, 8.167, 13.744], [10.588, 9.838, 15.016], [4.114, 4.938, 13.87], [6.023, 4.196, 18.52], [4.294, 3.276, 14.318], [9.825, 6.023, 16.001], [4.746, 2.886, 16.035], [2.2, 6.163, 17.787], [10.044, 5.898, 12.2], [2.167, 5.042, 16.45], [4.869, 5.889, 18.155], [5.043, 9.342, 13.893], [9.921, 6.283, 17.746], [2.698, 5.83, 14.842], [2.099, 9.421, 18.036], [0.869, 7.283, 15.893], [5.848, 7.604, 18.335], [7.604, 9.453, 14.223], [7.302, 5.801, 17.935], [7.567, 9.872, 17.611]]}, "run_times": ["melt and quench of 2 cells with the learned potential PET-MAD, 64 runs (169 atoms): 3,325 to 6,371 s each on 4 vCPUs (AMD EPYC, Intel Xeon).", "r²SCAN relaxation, 128 runs (169 atoms): 109 to 1,990 s each on 16 vCPUs (AMD EPYC, Intel Xeon).", "HSE06 single point, 4 runs (169 atoms): 419 to 728 s each on 16 vCPUs (AMD EPYC, Intel Xeon)."]}